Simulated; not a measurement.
{"formula": "Y2Pd5Au", "space_group": "Pbam", "property": "Bader charges", "method": {"name": "r²SCAN, with Bader's analysis of the density", "program": "our DFT code", "known_error": "In our tests on over 100 crystals, our DFT code's and VASP's mean charges of an element differed by 0.01 e in the median, and by about 0.3 e at most, in perchlorates, where our DFT code's match a calculation with all the electrons."}, "notes": ["A Bader charge is not an oxidation state: in a salt it's usually smaller, and in an alloy it also counts how the atoms share the space.", "Our own script averages the atoms' charges, and gives any maximum of the density on a bond between two like atoms of a non-metal or metalloid to those atoms.", "Electrons between the atoms, as in an electride, count as an atom's unless the density has a maximum there.", "The values leave out spin–orbit coupling."], "structure": {"cell": {"a": 5.792, "b": 11.585, "c": 4.156}, "sites": [["Y", "4g", 0.2341, 0.1296, 0], ["Pd", "2b", 0, 0, 0.5], ["Pd", "4g", 0.2393, 0.3771, 0], ["Pd", "4h", 0.0143, 0.7501, 0.5], ["Au", "2d", 0, 0.5, 0.5]], "relaxed_in": "r²SCAN", "starting_structure": "a calculated one from the Alexandria database"}, "values": {"mean_charges_e": {"Y": 1.74, "Pd": -0.56, "Au": -0.69}, "mean_basin_volumes_Å3": {"Y": 13.2, "Pd": 18.5, "Au": 20.6}}, "ground_state": {"method": "r²SCAN", "program": "our DFT code", "energy_above_hull_meV_per_atom": 0, "magnetic_order": "none"}, "run_times": {"this_property": ["Our DFT code, r²SCAN single point with Bader charges (16 atoms, 288 k-points): 12 s on 16 vCPUs (AMD EPYC)."]}}